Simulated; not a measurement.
{"formula": "CsSrPS4", "space_group": "P2_1/m", "property": "electric field gradients and quadrupole couplings", "method": {"name": "r²SCAN+rVV10", "program": "dft", "known_error": "In our tests on 74 crystals, 83 quadrupole couplings of various elements lay typically 10% from the measured ones, and within 25% four times in five, though small ones can be far off."}, "notes": ["The gradients are for atoms at rest. Vzz is the tensor's principal value of largest size. A coupling is the size of eQVzz/h, for the isotope's tabulated quadrupole moment Q (Stone, IAEA, INDC(NDS)-0833, 2021). A site's number counts its element's sites in the structure's order.", "The remaining notes are on the crystal's structure and ground state.", "The gap in r²SCAN+rVV10 is typically 20 to 30% too narrow, by our tests."], "caution": "Some of these results are doubtful; see the notes after them.", "structure": {"cell": {"a": 6.367, "b": 6.782, "c": 9.587, "beta": 110.55}, "sites": [["Cs", "2e", 0.1824, 0.25, 0.4154], ["Sr", "2e", 0.28, 0.25, 0.9664], ["P", "2e", 0.6758, 0.25, 0.8071], ["S", "2e", 0.851, 0.25, 0.0332], ["S", "2e", 0.8805, 0.25, 0.6862], ["S", "4f", 0.5257, 0.5058, 0.2368]], "relaxed_in": "r²SCAN+rVV10", "starting_structure": "a calculated one from the Alexandria database"}, "values": {"sites": {"Cs": {"Vzz_1e21_V_per_m2": 6.03, "asymmetry": 0.89, "isotope": "133Cs", "quadrupole_coupling_size_MHz": 0.5, "highest_NQR_line_MHz": 0.098}, "Sr": {"Vzz_1e21_V_per_m2": -3.92, "asymmetry": 0.62, "isotope": "87Sr", "quadrupole_coupling_size_MHz": 28.9, "highest_NQR_line_MHz": 4.67}, "P": {"Vzz_1e21_V_per_m2": 0.92, "asymmetry": 0.57}, "S1": {"Vzz_1e21_V_per_m2": 17.6, "asymmetry": 0.06, "Vzz_axis": "towards a neighbouring P", "isotope": "33S", "quadrupole_coupling_size_MHz": 29.5, "highest_NQR_line_MHz": 14.8}, "S2": {"Vzz_1e21_V_per_m2": 18.7, "asymmetry": 0.11, "Vzz_axis": "towards a neighbouring P", "isotope": "33S", "quadrupole_coupling_size_MHz": 31.3, "highest_NQR_line_MHz": 15.7}, "S3": {"Vzz_1e21_V_per_m2": 18.1, "asymmetry": 0.05, "Vzz_axis": "towards a neighbouring P", "isotope": "33S", "quadrupole_coupling_size_MHz": 30.4, "highest_NQR_line_MHz": 15.2}}}, "ground_state": {"method": "r²SCAN+rVV10", "program": "dft", "energy_above_hull_meV_per_atom": 0, "magnetic_order": "none"}, "notes_on_the_results": {"notes": ["By Löwdin's projections, S1's p orbital along the axis of Vzz holds 1.20 electrons, and the two across it 1.72 each on average; S2's p orbital along the axis of Vzz holds 1.18 electrons, and the two across it 1.71 each on average; S3's p orbital along the axis of Vzz holds 1.19 electrons, and the two across it 1.71 each on average. These counts move charge from anions to cations, so they compare only between sites with like neighbours, and to about 0.03 electron. In our tests such counts followed large changes of a gradient, but not always those of about 10%.", "Where the asymmetry is near 1, Vzz's sign and axis say little."]}, "run_times": {"this_property": ["r²SCAN+rVV10 single point with electric field gradients (14 atoms, 96 k-points): 11 s on 16 vCPUs (Intel Xeon).", "r²SCAN+rVV10 single point (14 atoms, 96 k-points): 7 s on 16 vCPUs (AMD EPYC).", "Together these used 4.8 vCPU-minutes."]}}